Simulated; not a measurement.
{"formula": "PrEuCuS3", "space_group": "Pnma", "property": "Bader charges", "method": {"name": "r²SCAN, with Bader's analysis of the density", "program": "our DFT code", "known_error": "In our tests on ten compounds of lanthanides with 4f in the core, our DFT code's charge on the lanthanide was 0.03 to 0.08 e higher than VASP's, and no other element's differed by more."}, "notes": ["Sites are numbered by element in the order of the structure's list, and are given only where an element's atoms differ by 0.05 e or more.", "A Bader charge is not an oxidation state: in a salt it's usually smaller, and in an alloy it also counts how the atoms share the space.", "Our own script averages the atoms' charges, and gives any maximum of the density on a bond between two like atoms of a non-metal or metalloid to those atoms.", "The remaining notes are on the crystal's structure and ground state.", "Pr is calculated as trivalent, with its 4f electrons held in the core, so their moment and levels are left out. Its PAW file is pslibrary's, regenerated with an added f projector that was set by agreement with VASP.", "r²SCAN can make the volume of a compound of divalent Eu 5% too small.", "r²SCAN puts europium's filled 4f states too high, so the real gap may be much wider than r²SCAN's.", "r²SCAN can choose the wrong magnetic order, or give one to a crystal that really has none."], "caution": "The crystal's structure or ground state is in some doubt; see the notes after the results.", "values": {"mean_charges_e": {"Pr": 1.93, "Eu": 1.52, "Cu": 0.4, "S": -1.28}, "charges_of_unlike_sites_e": {"S1": -1.31, "S2": -1.22, "S3": -1.31}, "mean_basin_volumes_Å3": {"Pr": 19.5, "Eu": 19.3, "Cu": 13.1, "S": 25.7}}, "structure": {"cell": {"a": 11.123, "b": 4.047, "c": 11.473}, "sites": [["Pr", "4c", 0.0136, 0.25, 0.1825], ["Eu", "4c", 0.1819, 0.25, 0.5066], ["Cu", "4c", 0.257, 0.25, 0.7848], ["S", "4c", 0.1191, 0.25, 0.9418], ["S", "4c", 0.2789, 0.25, 0.1929], ["S", "4c", 0.4487, 0.25, 0.8627]], "relaxed_in": "r²SCAN", "starting_structure": "a calculated one from the Materials Project"}, "ground_state": {"method": "r²SCAN", "program": "our DFT code", "energy_above_hull_meV_per_atom": 0, "magnetic_order_without_the_4f_moments_of_Pr": "antiferromagnetic", "kind_of_order_is_decided_in_this_method": false}, "notes_on_the_results": {"notes": ["The remaining notes are on the crystal's structure and ground state.", "The magnetic order is undecided, since the lowest states are too close to rank with confidence."]}, "run_times": {"this_property": ["Our DFT code, r²SCAN single point with Bader charges (24 atoms, 84 k-points, spin-polarised): 91 s on 16 vCPUs (AMD EPYC)."]}}